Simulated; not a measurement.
{"film": "amorphous In–Zn oxide (In:Zn = 5:1)", "defect": "two H in an oxygen vacancy", "method": "Plane-wave PAW DFT in VASP 6.6.1, with the potentials In_d, Ga_d_GW, Zn, O and H, at 450 eV, in a periodic amorphous cell of about 72 metal atoms, made self-consistent at the one k-point (¼, ¼, ¼). Each run begins with a rough one in PBEsol, which in a charged cell gives a BRMIX warning, as it starts from neutral atoms. Every run is a single point at a structure that r²SCAN relaxed in our DFT code, in a cell that a learned potential had quenched. A defect's structure is a minimum from a search about one site. It needn't be the lowest there, nor its charge the stable one. The cell has one defect for about 100 O, and a uniform background cancels any charge. Its O are matched to the perfect film's by the least movement, which also names any vacant site, and a distance from the defect is from the nearest of that site and its H. r²SCAN and LAK are meta-GGAs, and HSE06 is a screened hybrid. A shift is a core electron's binding energy, as XPS sees it, less its element's mean in the perfect cell. An initial-state shift has no hole, and is that of the depth of r²SCAN's 1s level, for the metals too. A shift with the hole comes from the cost in total energy of taking an electron from one atom's O 1s, In 3d, Ga 2p or Zn 2p shell and out of the cell, while the valence electrons relax, without spin, and the atoms and the other core electrons are held. That cost less the 1s level's depth is set against its mean over eight O, or two atoms of that metal, drawn at random from the perfect cell, and the difference is added to the initial-state shift. A defect's cell is aligned with the perfect one on the levels of the half of the atoms that lie furthest from the defect. The atoms described are any hydroxyl's O, the nearest metal to any H on metal and, where electrons are trapped, the nearby metal or pair of metals whose spheres gain most s electrons in r²SCAN. Beside an H, those must also match the metals that hold the electrons in our DFT code. If that leaves no O or no metal, the most changed one is added, which is that within 4 Å whose 1s level the defect moves most, up or down. In, Ga and Zn count as bonded to O within 2.65, 2.35 and 2.5 Å, and to H within 2.45, 2.2 and 2.25, and H to O within 1.3. Sites with no such form, which can be most of them, give no value. Two sites that lead to one form count once, and a quantity is over those that have it in all its methods.", "film's_making": "The film is modelled by 7 cubic, periodic and stoichiometric cells of 174 atoms, with no surface and no hydrogen of their own. A learned potential cooled each from a melt, at 30 K/ps from 1,900 to 700 K, at no pressure. Most compositions were cooled more slowly, but those like this one then tend to crystallise. 1 more of this film's cells was dropped for beginning to crystallise. r²SCAN relaxed the cells to zero pressure, though a cube keeps a shear stress of about 1 GPa, and aged them: it put a vacancy (neutral, and +2) or a proton at each O, or a hydride beside each metal atom, relaxed, undid that and relaxed again, and kept any form that was over 0.04 eV lower with no O–O or metal–metal bond. A wider search can still find lower ones. A sputtered or ALD film isn't made so, and its structure may differ.", "known_errors": "An initial-state shift can have the wrong sign beside a defect: in our first 450 or so defects, r²SCAN's hole added 0.4 to 1.0 eV at a hydroxyl, and took 0.3 to 1.0 eV from a metal with trapped electrons, 0.2 ± 0.1 from a hydride's metal and 0.1 ± 0.2 from an O beside a vacancy. Beside a charged defect that was alone, with no free carriers, the shifts would be roughly 0.2 eV higher for each positive charge and lower for each negative one, which can be 100% of them, and that isn't added. The few drawn atoms leave the zero of the shifts with a hole unsure by about 0.04 eV, or 8% of a shift of 0.5 eV. In five defects' cells, a cutoff of 600 eV or four k-points moved r²SCAN's shifts by at most 0.01 eV, or 2% of their mean size. Between gases, such shifts were within about 5% of those of PySCF with all electrons, though each metal had only two or three gases. No larger cell was tried, and no second code has repeated a film.", "lab_check": "Against hydroxyls' measured O 1s shifts in eight crystalline hydroxides and oxyhydroxides, r²SCAN's were 14% (0.16 eV) off on average, mostly too small, which passes our bar of 25%. LAK's and HSE06's were 12% off. In amorphous InGaZnO₄, ZnGa₂O₄ and ZnAl₂O₄, seven separations of O 1s from a metal's line, less the same in that metal's own oxide, were 92% (0.23 eV) off in r²SCAN, which misses that bar, though the sources themselves scatter by 0.1 to 0.3 eV. The shifts of metal–metal bonds in GaSe and InSe had the right sign and were 33% too small, but are too few for a test. No shift at a vacancy or a hydride was checked.", "summary_of": "XPS shifts", "density_g/cm³": 6.63, "cells": 7, "the In 3d shift of the nearest metal to an H on metal at charge +2, with the hole, in eV": {"values": 4, "how_many_of_those_are_of_a_form_that": {"leaves a lasting rearrangement of the film": 1}, "mean": {"r²SCAN": 0.4, "LAK": 0.39, "HSE06": 0.42}, "standard_deviation": {"r²SCAN": 0.21, "LAK": 0.23, "HSE06": 0.22}, "least": {"r²SCAN": 0.13, "LAK": 0.1, "HSE06": 0.15}, "most": {"r²SCAN": 0.62, "LAK": 0.63, "HSE06": 0.64}}, "the In 3d shift of the nearest metal to an H on metal at charge 0, with the hole, in eV": {"values": 12, "how_many_of_those_are_of_a_form_that": {"relaxes to another structure in HSE06": 1, "leaves a lasting rearrangement of the film": 3}, "mean": {"r²SCAN": 0.14, "LAK": 0.13, "HSE06": 0.15}, "standard_deviation": {"r²SCAN": 0.15, "LAK": 0.16, "HSE06": 0.16}, "least": {"r²SCAN": -0.05, "LAK": -0.09, "HSE06": -0.07}, "most": {"r²SCAN": 0.42, "LAK": 0.42, "HSE06": 0.46}, "mean_by_the_atom's_neighbours,_or_for_a_hydroxyl's_H_by_its_O's": {"4 O and 1 H (6 values)": {"r²SCAN": 0.2, "LAK": 0.19, "HSE06": 0.2}, "5 O and 1 H (3 values)": {"r²SCAN": 0.07, "LAK": 0.07, "HSE06": 0.06}}}, "the O 1s shift of a hydroxyl's O at charge +2, with the hole, in eV": {"values": 7, "how_many_of_those_are_of_a_form_that": {"leaves a lasting rearrangement of the film": 1}, "mean": {"r²SCAN": 1.55, "LAK": 1.71, "HSE06": 1.55}, "standard_deviation": {"r²SCAN": 0.28, "LAK": 0.29, "HSE06": 0.27}, "least": {"r²SCAN": 1.23, "LAK": 1.35, "HSE06": 1.22}, "most": {"r²SCAN": 1.85, "LAK": 2.02, "HSE06": 1.83}}, "the O 1s shift of the most changed O within 4 Å at charge 0, with the hole, in eV": {"values": 8, "how_many_of_those_are_of_a_form_that": {"relaxes to another structure in HSE06": 1, "leaves a lasting rearrangement of the film": 2}, "mean": {"r²SCAN": -0.12, "LAK": -0.12, "HSE06": -0.13}, "standard_deviation": {"r²SCAN": 0.35, "LAK": 0.36, "HSE06": 0.36}, "least": {"r²SCAN": -0.82, "LAK": -0.84, "HSE06": -0.86}, "most": {"r²SCAN": 0.26, "LAK": 0.28, "HSE06": 0.28}, "mean_by_the_atom's_neighbours,_or_for_a_hydroxyl's_H_by_its_O's": {"In3Zn (3 values)": {"r²SCAN": -0.19, "LAK": -0.2, "HSE06": -0.2}, "In4 (4 values)": {"r²SCAN": 0.1, "LAK": 0.11, "HSE06": 0.11}}}, "the change from the perfect film in the mean initial-state shift of the O other than a hydroxyl's within 4 Å of the defect at charge +2, in eV": {"values": 7, "how_many_of_those_are_of_a_form_that": {"leaves a lasting rearrangement of the film": 1}, "mean": {"r²SCAN": 0.16}, "standard_deviation": {"r²SCAN": 0.05}, "least": {"r²SCAN": 0.07}, "most": {"r²SCAN": 0.24}}, "the change from the perfect film in the mean initial-state shift of the O within 4 Å of the defect at charge 0, in eV": {"values": 8, "how_many_of_those_are_of_a_form_that": {"relaxes to another structure in HSE06": 1, "leaves a lasting rearrangement of the film": 2}, "mean": {"r²SCAN": 0.02}, "standard_deviation": {"r²SCAN": 0.05}, "least": {"r²SCAN": -0.07}, "most": {"r²SCAN": 0.08}}, "the change from the perfect film in the number of the cell's O other than a hydroxyl's with an initial-state shift of over +0.8 eV at charge +2": {"values": 7, "how_many_of_those_are_of_a_form_that": {"leaves a lasting rearrangement of the film": 1}, "mean": {"r²SCAN": 0.43}, "standard_deviation": {"r²SCAN": 0.53}, "least": {"r²SCAN": 0.0}, "most": {"r²SCAN": 1.0}}, "the change from the perfect film in the number of the cell's O with an initial-state shift of over +0.8 eV at charge 0": {"values": 8, "how_many_of_those_are_of_a_form_that": {"relaxes to another structure in HSE06": 1, "leaves a lasting rearrangement of the film": 2}, "mean": {"r²SCAN": 0.38}, "standard_deviation": {"r²SCAN": 0.52}, "least": {"r²SCAN": 0.0}, "most": {"r²SCAN": 1.0}}}